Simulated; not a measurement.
{"formula": "AgInGeS3", "space_group": "Cmcm", "property": "relaxed structure and formation energy", "method": {"name": "r²SCAN", "program": "dft", "known_error": "On compounds other than oxides and halides in our tests, it missed measured formation enthalpies by 0.06 eV per atom and volumes by 1.6% on average. Its competing phases and elements may have used any of our builds. Put on one zero, their energies agreed within 0.13 meV per atom in nine of ten, but about one magnetic run in fifty ended in another state."}, "notes": ["A learned potential took the relaxation's first steps, and DFT finished it. No distortion of lower symmetry was looked for, except any that an order of spins or orbitals brings, so the crystal may be unstable against one.", "The hull is built from a list of measured and predicted phases of these elements, in the same method. Most of those were relaxed by a learned potential and then loosely by DFT, which in a few left the potential's cell as it was.", "In our tests the cohesive energies of 22 transition metals missed by 0.4 eV per atom on average, and a compound carries its elements' errors in proportion.", "A label such as S1 counts that element's sites, in the structure's order.", "Our list of phases has no other structure of this formula, so none was compared.", "r²SCAN puts Cu's and Ag's filled d levels too high, so such a compound's gap is typically 0.6 to 1.1 eV too narrow, and can close."], "structure": {"cell": {"a": 3.696, "b": 13.785, "c": 10.234}, "sites": [["Ag", "4c", 0, 0.3324, 0.25], ["In", "4a", 0, 0, 0], ["Ge", "4c", 0, 0.6694, 0.25], ["S", "4c", 0, 0.0527, 0.25], ["S", "8f", 0, 0.3693, 0.0187]], "relaxed_in": "r²SCAN", "before_relaxation": {"source": "a calculated one from the Open Quantum Materials Database", "space_group": "Cmcm", "cell": {"a": 3.727, "b": 14.011, "c": 10.258}, "sites": [["Ag", "4c", 0, 0.3329, 0.25], ["In", "4a", 0, 0, 0], ["Ge", "4c", 0, 0.6698, 0.25], ["S", "4c", 0, 0.0538, 0.25], ["S", "8f", 0, 0.3702, 0.0188]]}}, "values": {"formation_energy_eV_per_atom": -0.39, "energy_above_hull_meV_per_atom": 97, "cohesive_energy_eV_per_atom": 3.39, "band_gap_eV": 1.22, "gap_is_direct": false, "least_direct_gap_eV": 1.32, "density_g_per_cm3": 4.99, "volume_Å3_per_atom": 21.73, "magnetic_order": "none", "dimensions_of_bonding": 3, "is_polar": false, "nearest_neighbours_Å": {"Ag–S": 2.42, "Ge–S": 2.45, "In–S": 2.59}, "neighbours": {"Ag": "2 S at 2.42 Å (156° apart) and 2 Ge at 2.91 Å [AgS₂Ge₂, with angles of 79, 99 and 156°; 2 more S at 3.55 Å]", "In": "6 S (4 at 2.59 and 2 at 2.66 Å) [InS₆ octahedron, angles 83 to 97°]", "Ge": "4 S (2 at 2.45 and 2 at 2.80 Å, the nearest two 98° apart) and 2 Ag at 2.91 Å [GeS₄, all to one side, with angles of 83, 98 and 158°]", "S1": "2 Ge at 2.45 Å and 2 In at 2.66 Å", "S2": "1 Ag at 2.42 Å, 2 In at 2.59 Å and 1 Ge at 2.80 Å"}, "shortest_distances_of_other_pairs_Å": {"Ag–Ag": 3.7, "In–In": 3.7, "Ge–Ge": 3.7, "Ag–In": 3.91, "In–Ge": 3.93}, "lowest_mixture_of_other_formulas": [{"formula": "AgInGeS4", "space_group": "I-4", "share_of_atoms": 0.583, "formation_energy_eV_per_atom": -0.506, "structure_is_from": "Alexandria"}, {"formula": "AgInS2", "space_group": "I-42d", "share_of_atoms": 0.333, "formation_energy_eV_per_atom": -0.576, "structure_is_from": "the Materials Project"}, {"formula": "Ge", "share_of_atoms": 0.083}], "energy_above_that_mixture_meV_per_atom": 97}, "notes_on_the_results": {"notes": ["Through its 6 S, In shares edges with 2 In and 4 Ge, and corners with 2 In (In–S–In 148°). Through its 4 S, Ge shares edges with 4 In, and corners with 2 Ge (Ge–S–Ge 98°). That count leaves out Ag.", "The formation energy is relative to fcc Ag, tetragonal In, diamond Ge and orthorhombic S₈.", "No moments survive from a start with parallel spins.", "The band gap is indirect, from a point near k = (0.02, 0, 0.25) to Γ. At their nearest, the two edges' k-points lie 0.16 Å⁻¹ apart. The least direct gap lies at a point near k = (0, 0, 0.12). Here k is in the reciprocal axes of the conventional cell."]}, "run_times": {"relaxation_and_ground_state": ["The learned potential PET-MAD, first guess at the structure, which DFT may not use (12 atoms): 12 s on 4 vCPUs (AMD EPYC).", "r²SCAN single point, 2 runs (12 atoms): 13 s (48 k-points, spin-polarised) and 15 s (160 k-points) on 4 vCPUs (AMD EPYC).", "r²SCAN relaxation (12 atoms, 48 k-points, 6 steps): 18 s on 4 vCPUs (AMD EPYC).", "r²SCAN single point with band energies (12 atoms, 48 k-points, bands at 67 k-points): 8 s on 16 vCPUs (AMD EPYC).", "r²SCAN single point with band energies, 2 runs (12 atoms, 48 k-points): 9 s (bands at 7 k-points) and 12 s (bands at 23 k-points) on 4 vCPUs (AMD EPYC).", "Together these used 7.4 vCPU-minutes."]}}